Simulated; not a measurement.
{"formula": "CuNiFe4O8", "space_group": "C2/m", "property": "effective masses", "method": {"name": "r²SCAN+U without spin–orbit coupling or phonons, as the bare bands' conductivity masses, averaged over each edge's carriers at 300 K", "program": "The DFT code and BoltzTraP2 26.3.1"}, "notes": ["A carrier's mass is the harmonic mean over directions.", "The distance to the next band is the least at one k-point, among the states within 0.1 eV of the edge.", "A density-of-states mass is that of one band with both spins which would hold as many carriers.", "The moments are held in their order, which a real crystal may have lost at 300 K. Another order, even of nearly the same energy, can halve or double a heavy mass.", "These masses can depend strongly on the U, and with the same U two codes differed by a quarter in one of our tests. Real carriers in such a crystal may hop as small polarons, which are left out.", "Coordinates of k are in the reciprocal axes of the conventional cell.", "The remaining notes are on the crystal's structure and ground state.", "r²SCAN binds monovalent Cu in oxides too weakly against divalent Cu and the metal, by about 0.1 eV for each Cu atom in our test against measurement. So it makes Cu₂O unstable against CuO and Cu, though the real one is stable.", "r²SCAN+U can choose the wrong magnetic order, or give one to a crystal that really has none."], "caution": "Some of these results are doubtful; see the notes after them.", "values": {"electron_mass_mₑ": 3.6, "electron_masses_by_direction_mₑ": {"at 11° from a": 1.8, "along b": 5.4, "at 11° from the normal to the ab plane": 12}, "electron_density_of_states_mass_mₑ": 2.6, "effective_density_of_conduction_states_at_300_K_per_cm3": 1e+20, "conduction_bottom_at": "zone-boundary point k = (0, 0, 0.5)", "distance_to_the_next_conduction_band_of_its_spin_eV": 0.08, "distance_to_the_conduction_bottom_of_the_other_spin_eV": 0.82, "hole_mass_mₑ": 3.3, "hole_masses_by_direction_mₑ": {"at 5° from the normal to the bc plane": 1.8, "at 5° from c": 5.0, "along b": 6.9}, "hole_density_of_states_mass_mₑ": 2.6, "effective_density_of_valence_states_at_300_K_per_cm3": 1.1e+20, "valence_top_at": "Γ", "distance_to_the_next_valence_band_of_its_spin_eV": 1.13, "distance_to_the_valence_top_of_the_other_spin_eV": 0.5}, "structure": {"cell": {"a": 10.383, "b": 5.872, "c": 5.84, "beta": 124.52}, "sites": [["Cu", "2a", 0, 0, 0], ["Ni", "2c", 0, 0, 0.5], ["Fe", "4e", 0.25, 0.25, 0], ["Fe", "4i", 0.3843, 0, 0.6388], ["O", "4i", 0.2452, 0, 0.7548], ["O", "4i", 0.2695, 0, 0.2504], ["O", "8j", 0.0119, 0.2356, 0.7718]], "relaxed_in": "r²SCAN+U (U = 2.4 eV on Ni and 2.5 eV on Fe)", "starting_structure": "a calculated one from the Materials Project"}, "ground_state": {"method": "r²SCAN+U", "program": "dft", "energy_above_hull_meV_per_atom": 20, "magnetic_order": "ferrimagnetic"}, "notes_on_the_results": {"notes": ["HSE06 puts the conduction bottom at Γ, so the electrons' masses may differ from these.", "The gap of these bands, 0.85 eV, is well under HSE06's, 2.48, but HSE06 can overstate the gaps of such compounds, so either may be the nearer.", "The remaining notes are on the crystal's structure and ground state.", "The crystal has moments on Cu, which has no U, and in our tests on such compounds the gap in r²SCAN+U was typically a third of HSE06's."], "on_the_method": {"known_error": "We have no test on magnets or on bands as narrow as its electrons' and holes', whose masses depend strongly on the functional and the U, and whose real carriers often hop as small polarons."}}, "run_times": {"this_property": ["r²SCAN+U single point with band energies, 5 runs (14 atoms, 300 k-points, spin-polarised): from 21 s (bands at 100 k-points) to 36 s (bands at 297 k-points) on 16 vCPUs (AMD EPYC), summing to 2.5 min.", "BoltzTraP2, band interpolation and Boltzmann transport (14 atoms, 4 bands, 610 irreducible k-points): 14 s on 4 vCPUs (Intel Xeon).", "Together these used 41 vCPU-minutes."]}}